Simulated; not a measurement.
{"formula": "Pb2Ti4O9F2", "space_group": "C2/m", "property": "infrared spectrum", "method": {"name": "r²SCAN, from the harmonic vibrations at Γ and the Born charges", "program": "dft", "known_error": "In our tests of r²SCAN on 200 measured infrared and Raman lines of 41 crystals, half of the frequencies were within 1.6% and nine in ten within 7%, soft ones worst, but no intensity was compared with a measurement."}, "notes": ["By symmetry, the optical modes are 16Ag + 8Bg, seen in Raman spectra alone; and 8Au + 16Bu, seen in infrared spectra alone.", "Only a few kinds of bond are examined in naming a mode's motion, so it may also stretch others.", "The lines are at their harmonic, transverse frequencies. Stability away from Γ wasn't calculated. Intensities are areas, averaged over directions and for a mole of the formula as it's written. A relative one has the largest as 100, and is null where symmetry forbids the line. Brackets give the direction of the field that is absorbed. Only the main shares of the kinetic energy are given.", "The values leave out spin–orbit coupling.", "The remaining notes are on the crystal's structure and ground state.", "The gap in r²SCAN is typically 20 to 30% too narrow, by our tests."], "values": {"infrared_active_lines": 24, "strongest_line_cm-1": 501, "its_intensity_km_per_mol": 5406, "total_intensity_km_per_mol": 29000, "highest_polar_longitudinal_frequency_cm-1": 942, "lines": [{"frequency_cm-1": 39, "symmetry": "Bg", "relative_intensity": null, "raman_active": true, "kinetic_energy": "Pb 98%"}, {"frequency_cm-1": 46, "symmetry": "Au (∥ b)", "relative_intensity": 10, "raman_active": false, "kinetic_energy": "Pb 46%, O 28%, Ti 22%"}, {"frequency_cm-1": 57, "symmetry": "Ag", "relative_intensity": null, "raman_active": true, "kinetic_energy": "Pb 97%"}, {"frequency_cm-1": 63, "symmetry": "Bu (⊥ b)", "relative_intensity": 6, "raman_active": false, "kinetic_energy": "Pb 43%, O 29%, Ti 26%"}, {"frequency_cm-1": 94, "symmetry": "Ag", "relative_intensity": null, "raman_active": true, "kinetic_energy": "Pb 97%"}, {"frequency_cm-1": 101, "symmetry": "Bu (⊥ b)", "relative_intensity": 9, "raman_active": false, "kinetic_energy": "Pb 45%, O 30%, Ti 18%"}, {"frequency_cm-1": 113, "symmetry": "Bg", "relative_intensity": null, "raman_active": true, "kinetic_energy": "Ti 94%"}, {"frequency_cm-1": 151, "symmetry": "Ag", "relative_intensity": null, "raman_active": true, "kinetic_energy": "Ti 73%, O 22%"}, {"frequency_cm-1": 152, "symmetry": "Au (∥ b)", "relative_intensity": 40, "raman_active": false, "kinetic_energy": "Ti 87%"}, {"frequency_cm-1": 163, "symmetry": "Ag", "relative_intensity": null, "raman_active": true, "kinetic_energy": "O 74%"}, {"frequency_cm-1": 167, "symmetry": "Bu (⊥ b)", "relative_intensity": 12, "raman_active": false, "kinetic_energy": "O 43%, F 38%, Ti 15%"}, {"frequency_cm-1": 182, "symmetry": "Bg", "relative_intensity": null, "raman_active": true, "kinetic_energy": "Ti 79%"}, {"frequency_cm-1": 196, "symmetry": "Au (∥ b)", "relative_intensity": 13, "raman_active": false, "kinetic_energy": "F 57%, O 33%"}, {"frequency_cm-1": 209, "symmetry": "Bu (⊥ b)", "relative_intensity": 14, "raman_active": false, "kinetic_energy": "F 66%, O 18%, Ti 16%"}, {"frequency_cm-1": 222, "symmetry": "Bu (⊥ b)", "relative_intensity": 33, "raman_active": false, "kinetic_energy": "O 57%, Ti 42%"}, {"frequency_cm-1": 222, "symmetry": "Bg", "relative_intensity": null, "raman_active": true, "kinetic_energy": "O 52%, F 36%"}, {"frequency_cm-1": 225, "symmetry": "Au (∥ b)", "relative_intensity": 3, "raman_active": false, "kinetic_energy": "O 72%, F 19%"}, {"frequency_cm-1": 227, "symmetry": "Ag", "relative_intensity": null, "raman_active": true, "kinetic_energy": "F 59%, O 34%"}, {"frequency_cm-1": 235, "symmetry": "Bg", "relative_intensity": null, "raman_active": true, "kinetic_energy": "O 53%, F 46%"}, {"frequency_cm-1": 237, "symmetry": "Ag", "relative_intensity": null, "raman_active": true, "kinetic_energy": "O 59%, F 26%"}, {"frequency_cm-1": 258, "symmetry": "Bu (⊥ b)", "relative_intensity": 13, "raman_active": false, "kinetic_energy": "O 66%, F 18%, Ti 16%"}, {"frequency_cm-1": 260, "symmetry": "Au (∥ b)", "relative_intensity": 56, "raman_active": false, "kinetic_energy": "O 52%, Ti 40%"}, {"frequency_cm-1": 269, "symmetry": "Bu (⊥ b)", "relative_intensity": 28, "raman_active": false, "kinetic_energy": "O 48%, F 28%, Ti 23%"}, {"frequency_cm-1": 277, "symmetry": "Ag", "relative_intensity": null, "raman_active": true, "kinetic_energy": "F 49%, Ti 31%, O 19%"}, {"frequency_cm-1": 279, "symmetry": "Bg", "relative_intensity": null, "raman_active": true, "kinetic_energy": "O 88%"}, {"frequency_cm-1": 284, "symmetry": "Bu (⊥ b)", "relative_intensity": 6, "raman_active": false, "kinetic_energy": "Ti 64%, O 32%"}, {"frequency_cm-1": 285, "symmetry": "Ag", "relative_intensity": null, "raman_active": true, "kinetic_energy": "O 37%, F 36%, Ti 27%"}, {"frequency_cm-1": 299, "symmetry": "Au (∥ b)", "relative_intensity": 7, "raman_active": false, "kinetic_energy": "O 93%"}, {"frequency_cm-1": 324, "symmetry": "Ag", "relative_intensity": null, "raman_active": true, "kinetic_energy": "O 68%, Ti 26%"}, {"frequency_cm-1": 336, "symmetry": "Bu (⊥ b)", "relative_intensity": 0, "raman_active": false, "kinetic_energy": "O 79%"}, {"frequency_cm-1": 372, "symmetry": "Bu (⊥ b)", "relative_intensity": 53, "raman_active": false, "kinetic_energy": "O 79%, Ti 21%", "motion": "stretches Ti–O"}, {"frequency_cm-1": 376, "symmetry": "Ag", "relative_intensity": null, "raman_active": true, "kinetic_energy": "O 47%, Ti 46%"}, {"frequency_cm-1": 404, "symmetry": "Bg", "relative_intensity": null, "raman_active": true, "kinetic_energy": "O 89%", "motion": "stretches Ti–O"}, {"frequency_cm-1": 409, "symmetry": "Bu (⊥ b)", "relative_intensity": 9, "raman_active": false, "kinetic_energy": "O 59%, Ti 30%"}, {"frequency_cm-1": 416, "symmetry": "Ag", "relative_intensity": null, "raman_active": true, "kinetic_energy": "Ti 64%, O 36%", "motion": "stretches Ti–O"}, {"frequency_cm-1": 432, "symmetry": "Au (∥ b)", "relative_intensity": 68, "raman_active": false, "kinetic_energy": "O 96%", "motion": "stretches Ti–O"}, {"frequency_cm-1": 454, "symmetry": "Bu (⊥ b)", "relative_intensity": 15, "raman_active": false, "kinetic_energy": "O 84%, Ti 15%", "motion": "stretches Ti–O"}, {"frequency_cm-1": 467, "symmetry": "Ag", "relative_intensity": null, "raman_active": true, "kinetic_energy": "O 96%", "motion": "stretches Ti–O"}, {"frequency_cm-1": 496, "symmetry": "Ag", "relative_intensity": null, "raman_active": true, "kinetic_energy": "O 74%, Ti 26%"}, {"frequency_cm-1": 501, "symmetry": "Bu (⊥ b)", "relative_intensity": 100, "raman_active": false, "kinetic_energy": "O 79%, Ti 16%", "motion": "stretches Ti–O"}, {"frequency_cm-1": 521, "symmetry": "Bu (⊥ b)", "relative_intensity": 11, "raman_active": false, "kinetic_energy": "O 84%", "motion": "stretches Ti–O"}, {"frequency_cm-1": 524, "symmetry": "Ag", "relative_intensity": null, "raman_active": true, "kinetic_energy": "O 56%, Ti 43%", "motion": "stretches Ti–O"}, {"frequency_cm-1": 585, "symmetry": "Au (∥ b)", "relative_intensity": 0, "raman_active": false, "kinetic_energy": "O 99%", "motion": "stretches Ti–O"}, {"frequency_cm-1": 589, "symmetry": "Bg", "relative_intensity": null, "raman_active": true, "kinetic_energy": "O 99%", "motion": "stretches Ti–O"}, {"frequency_cm-1": 627, "symmetry": "Ag", "relative_intensity": null, "raman_active": true, "kinetic_energy": "O 93%", "motion": "stretches Ti–O"}, {"frequency_cm-1": 716, "symmetry": "Bu (⊥ b)", "relative_intensity": 10, "raman_active": false, "kinetic_energy": "O 87%", "motion": "stretches Ti–O"}, {"frequency_cm-1": 803, "symmetry": "Ag", "relative_intensity": null, "raman_active": true, "kinetic_energy": "O 85%", "motion": "stretches Ti–O"}, {"frequency_cm-1": 892, "symmetry": "Bu (⊥ b)", "relative_intensity": 19, "raman_active": false, "kinetic_energy": "O 88%", "motion": "stretches Ti–O"}]}, "structure": {"cell": {"a": 14.771, "b": 3.819, "c": 10.272, "beta": 133.09}, "sites": [["Pb", "4i", 0.4166, 0, 0.1605], ["Ti", "4i", 0.1214, 0, 0.5469], ["Ti", "4i", 0.16, 0, 0.2255], ["O", "2a", 0, 0, 0], ["O", "4i", 0.0617, 0, 0.6632], ["O", "4i", 0.1202, 0, 0.3527], ["O", "4i", 0.3021, 0, 0.758], ["O", "4i", 0.3517, 0, 0.4293], ["F", "4i", 0.2147, 0, 0.064]], "relaxed_in": "r²SCAN", "starting_structure": "a calculated one from the Materials Project"}, "ground_state": {"method": "r²SCAN", "program": "dft", "energy_above_hull_meV_per_atom": 0, "magnetic_order": "none"}, "notes_on_the_results": {"notes": ["The Born charges, as means over directions and each element's atoms, are 3.47 for Pb, 5.86 for Ti, −2.98 for O and −1.79 for F. A line's dipole needn't follow from the mean Born charges, since their principal values run from −6.40 to −1.22 for O."]}, "run_times": {"this_property": ["r²SCAN DFPT Γ-point phonons, permittivity and Born charges with their ground state (17 atoms, 48 k-points, further k-points of its own for the field's response): 31 s on 16 vCPUs (AMD EPYC).", "r²SCAN DFPT Γ-point phonons with their ground state (17 atoms, 180 k-points): 67 s on 16 vCPUs (AMD EPYC).", "Together these used 26 vCPU-minutes."]}}